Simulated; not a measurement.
{"material": "amorphous Si₀.₉Al₀.₁O₁.₆₇N₀.₁₉ on InP", "family": "amorphous insulators on silicon, germanium and other cubic channels", "design": {"channel": "InP", "host": "Si", "guest": "Al", "share": 0.1, "nitrogen": 0.1}, "what": "band alignment of amorphous Si₀.₉Al₀.₁O₁.₆₇N₀.₁₉ and InP(001), as the mean of 10 stacks", "method": "A stack is periodic, with two abrupt interfaces on InP(001), and has no native oxide, interlayer, hydrogen or fixed charge. Both of the channel's faces end in In. The insulator has just enough extra anions to take the electrons of the faces' cut bonds. The insulator was melted and quenched between the faces by the learned potential PET-MAD, with every mass set to 25 u, under restraints that keep the channel whole, its back bonds free of anions, the anions apart and the film unpolarised. Then r²SCAN relaxed it for up to about eight steps at one k-point, with the channel's inner planes held, and lined up the two sides by the potentials at their atoms. The insulator's edges are medians over 6 cells of the glass alone, which PET-MAD quenched and r²SCAN relaxed. They are from PBE0 with 1/ε∞ of exact exchange, in one snapshot of PET-MAD's zero-point and 300 K vibrations. The channel's edges are HSE06's at r²SCAN's lattice, with the valence edge raised as spin–orbit coupling raises r²SCAN's. The code is our DFT code, but for the channel's lattice and spin–orbit shift and the glass's ε∞, which are VASP's. The optical permittivity is from r²SCAN in VASP.", "check_against_measurements": {"summary": "This method failed its check, against internal photoemission from one group on 12 channels and photoemission from seven groups on silicon. Between channels, a change in the insulator's conduction edge over the channel's valence edge was 0.68 eV off (root mean square), where 0.5 was allowed and predicting no change gives 0.70. A change of insulator was 0.69 eV off for electrons, against 0.64, and 0.87 for holes, against 0.92. Without silica, both were about twice as far off as predicting no change. Against internal photoemission, the conduction edges of insulators other than silica lay 0.5 eV too low on silicon, on average, and 0.5 eV too high on germanium. Barriers for holes were 0.7 eV too high on average, and Al₂O₃'s and HfO₂'s on silicon 0.9 to 2.3 eV too high. Nine of the alloy channels weren't compared, SiGe among them. The channel's gap, which the barrier for electrons subtracts, is unchecked, as are the density, the permittivity and the bonds.", "properties": {}}, "caveats": ["The potential feels no long-range field, and it sets where the ions near the interface end up, and so the interface's dipole. Melting eight pairs again in r²SCAN moved their mean barriers by up to 0.7 eV, and the standard errors leave that out.", "A stack has a gap if r²SCAN gives it over 0.3 eV at its one k-point. The others are averaged in, and the mean is unsound if they are the majority.", "By our own rule, a cell is partly crystallised if its cations' strongest Bragg peak is over half a perfect crystal's. Glassy ones have 0.15 to 0.4 of it, and some lie between.", "The hybrid's gaps of these glasses can miss those of real films by about 2 eV either way. Silica's is 9.9 eV against a measured 8.9 (Afanas'ev and Stesmans, 2000)."], "percent_of_stacks_with_a_gap": 50.0, "channel_gap_ev": 1.329, "values": {"electron_barrier_ev": 4.374, "hole_barrier_ev": 2.39, "insulator_gap_ev": 8.093, "density_g_cm3": 2.316, "optical_permittivity": 2.297}, "standard_errors_of_sampling": {"electron_barrier_ev": 0.234, "hole_barrier_ev": 0.206, "insulator_gap_ev": 0.157, "density_g_cm3": 0.039, "optical_permittivity": 0.021}, "standard_deviation_between_stacks_ev": 0.613, "with_the_glass_edges_from": {"r2scan": {"electron_barrier_ev": 3.37, "hole_barrier_ev": 0.276}, "hse06": {"electron_barrier_ev": 3.632, "hole_barrier_ev": 1.079}, "dielectric_dependent_pbe0_at_rest": {"electron_barrier_ev": 4.608, "hole_barrier_ev": 2.636}}, "partly_crystallised_but_counted_with_the_rest": {"stacks": "0 of 10", "cells_of_the_glass": "0 of 6"}, "definitions": "The barrier for holes is the channel's valence edge less the insulator's, and that for electrons is the insulator's conduction edge less the channel's. By our own rule, the glass's valence edge passes over one filled level for every 20 anions, which in oxides usually puts it 0.2 to 0.7 eV under the highest, and with nitrogen can put it further. Its conduction edge passes over up to as many empty levels that are spread over fewer than ten atoms.", "run_times": ["r²SCAN and HSE06 on the channel's crystal in our DFT code (8 atoms): 28 s on 16 vCPUs (AMD EPYC).", "melt, quench and vibrations of the glass with PET-MAD, 6 runs (117 atoms): 2,857 to 3,039 s each on 4 vCPUs (AMD EPYC).", "r²SCAN relaxation of the glass in our DFT code, 6 runs (117 atoms): 100 to 266 s each on 16 vCPUs (AMD EPYC, Intel Xeon).", "levels of the glass in our DFT code, once with HSE06 and twice with dielectric-dependent PBE0, 6 runs (117 atoms): 205 to 927 s each on 16 vCPUs (AMD EPYC, Intel Xeon).", "melt and quench of the insulator on the channel with PET-MAD, 10 runs (265 atoms): 880 to 2,311 s each on 16 vCPUs (AMD EPYC, Intel Xeon).", "r²SCAN relaxation of the stack in our DFT code, 10 runs (265 atoms): 203 to 427 s each on 16 vCPUs (AMD EPYC, Intel Xeon)."]}